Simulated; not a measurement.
{"material": "amorphous SiO₂/largely crystalline HfO₂ with an oxide layer of 50% Dy and 50% Zr, at 3.6×10¹⁴ cations/cm²", "family": "thinner and thicker dipole layers between amorphous silica and largely crystalline hafnia", "design": {"dopant": "Dy", "codopant": "Zr", "share": 50, "cations": 4}, "added_cations_1e14_per_cm2": {"Dy": 1.81, "Zr": 1.81}, "method": "Learned potentials made this structure. NEP89 quenched the two films, and PET-MAD relaxed them, and then, with every mass set to 25 u, melted the middle of the stack at 5000 K, held it at 3200 K for 4.5 ps, cooled it to 1400 K in 9 ps and then to 100 K, and relaxed it. r²SCAN in our DFT code at 500 eV (PAW, Γ point, dipole correction) then relaxed it for up to 12 steps, towards 0.12 eV/Å. Atoms tagged 0 stayed where the potentials put them, and those tagged 2 moved as one body. The undoped stacks' and crystalline oxides' values were calculated beforehand in our DFT code, with the same PAW files. A threshold shift is the vacuum step of a blank, which is the same stack with a layer of HfO₂, less this stack's. The learned potential is poor for open 4f shells, so it melted Y in place of Dy, and only the DFT relaxation tells the two apart. There Dy is trivalent, with its 4f electrons held in the core, so their levels are left out of the gap. The blank's layer has as many cations as this one. What HSE06 adds to the blank is taken from a blank with eight. No cell was tested for whether bonds still join the silica to the hafnia.", "check_against_measurements": "At this dose the method failed its check. With La, Al and Y, mean shifts from the blank were 0.165 V off, where predicting no shift gives 0.166, though the three came out in the measured order. From the stack with no layer, which wasn't the check's zero, they were 0.05 V off. The measured values were interpolated or scaled from other doses, and the other elements and quantities are unchecked at this one. Measured with Dy alone, in other stacks: about −0.25 V from a 1 nm cap, of which an unknown share reached the interface (Van Elshocht et al., Journal of Vacuum Science and Technology B 27, 209, 2009). No measured shift was compared for Zr.", "limits": "There is no silicon channel, gate metal or fixed charge, and the layer was put at the interface by hand. The potentials have no explicit long-range electrostatics. PET-MAD's energies favour large dipoles more than r²SCAN's do, so it probably exaggerates differences between layers. The slab's free faces can set its gap. The melt's height is fixed by an assumed volume for each oxide, which the added thickness mostly repeats.", "note": "This is one small glass. Its step scatters from glass to glass by 0.6 to 1.2 V, depending on the layer, so only the mean of many is a prediction. A state's shares are as our DFT code divides it among the atoms, and another division would give other shares.", "caution": "Some of these results are doubtful; see the notes after them.", "zero_of_the_shifts": "The blank only adds HfO₂ to HfO₂, which should shift nothing, yet its vacuum step lies 0.21 ± 0.05 V from that of the stack with no layer, for an unknown cause. So the zero of these shifts is unsure by about that much, and those from the blank were mostly more negative than the measured ones. This layer's mean shift is negative from the blank and positive from the stack with no layer, so the calculation doesn't show which way it moves a threshold.", "threshold_shift_of_all_cells_V": {"mean": -0.064, "standard_error": 0.065, "cells": 128, "mean_from_the_stack_with_no_layer": 0.15}, "r2SCAN": {"vacuum_step_hafnia_less_silica_eV": -1.211, "slab_gap_eV": 4.435, "highest_filled_state_shares": {"Si": 0.0, "O": 0.95, "Hf": 0.05, "Zr": 0.0, "Dy": 0.0}, "lowest_empty_state_shares": {"Si": 0.01, "O": 0.34, "Hf": 0.17, "Zr": 0.48, "Dy": 0.0}, "threshold_shift_V": 0.522, "largest_force_left_eV_per_angstrom": 0.099, "dopants": {"Dy": {"effective_coordination_number": 5.25, "oxygen_bond_angstrom": 2.273, "share_of_its_oxygens_on_Si": 0.58, "share_of_its_oxygens_on_Hf": 0.83}, "Zr": {"effective_coordination_number": 4.7, "oxygen_bond_angstrom": 2.071, "share_of_its_oxygens_on_Si": 0.5, "share_of_its_oxygens_on_Hf": 0.9}}, "Si_O_Si_bridges": 39, "oxygens_on_one_Si": 18, "O_O_bonds": 0}, "structure_from_the_learned_potentials": {"cell_angstrom": [10.5, 10.5, 28.0], "elements": "Si O O O O O O O O O Si O Si O O Si Si Si O O O O Si O O O O O Si O O Si O O O Si Si O O O O O O O O Si O Si O O Si Si Si O Si Si Si Si O O Si O O Si O O O Si O O Si O O O Hf Hf Hf O O Hf Hf O O O O Hf O O O Hf O O Hf O O O Hf O O Hf Hf Hf O Hf O O O O Hf O Hf O O O Hf Hf O O O O Hf O Hf O Hf O O O O Hf O O O O O O O Hf O O O O Hf Hf Zr O O O O O O Dy O Zr Dy", "tags": "10111111100010110000100100100100111111000100100010111111100011001100011121121111111122221112121212122121122122222111212221212212122211211121122211111111111", "positions_angstrom": [[7.664, 5.372, 11.069], [1.604, 3.578, 8.689], [8.288, 9.898, 10.13], [1.49, 2.328, 11.215], [7.994, 1.582, 15.108], [7.016, 0.292, 12.741], [6.593, 7.925, 17.271], [6.006, 5.077, 10.668], [5.187, 0.324, 10.738], [5.848, 6.997, 9.052], [1.526, 3.075, 7.156], [8.261, 9.441, 5.424], [8.51, 2.517, 10.816], [1.726, 1.472, 7.09], [6.324, 9.78, 15.06], [0.787, 8.51, 11.884], [8.939, 3.014, 6.071], [4.393, 4.19, 7.098], [9.164, 0.213, 7.548], [5.529, 4.785, 6.039], [3.332, 1.69, 9.438], [5.599, 0.946, 6.253], [9.341, 0.075, 5.93], [0.818, 10.198, 12.178], [7.541, 5.536, 7.609], [2.897, 3.779, 6.492], [6.43, 3.763, 14.143], [0.413, 10.182, 5.668], [8.28, 0.438, 8.868], [4.307, 6.197, 13.128], [4.138, 5.215, 8.33], [7.196, 8.347, 6.057], [4.355, 8.616, 12.613], [5.01, 1.887, 12.909], [0.54, 0.464, 9.764], [0.494, 1.046, 11.286], [1.386, 9.602, 9.482], [6.128, 0.943, 16.955], [1.435, 9.415, 7.908], [3.192, 10.084, 6.02], [8.231, 4.339, 5.367], [8.856, 1.897, 9.394], [5.116, 2.912, 7.793], [6.744, 0.899, 8.583], [8.12, 6.55, 10.014], [7.1, 5.345, 6.049], [7.702, 2.66, 7.094], [7.386, 6.855, 8.553], [2.862, 9.737, 10.165], [7.171, 6.848, 5.369], [2.445, 2.939, 10.006], [4.846, 5.904, 9.64], [2.392, 8.128, 15.682], [8.654, 4.124, 10.754], [4.011, 0.244, 9.645], [7.869, 10.421, 15.218], [6.011, 1.13, 11.84], [1.708, 10.411, 6.652], [7.702, 8.119, 7.586], [9.097, 1.572, 5.279], [7.45, 5.065, 14.34], [3.444, 3.933, 10.79], [4.488, 10.1, 8.249], [6.295, 1.896, 7.391], [0.721, 8.372, 10.241], [4.046, 8.145, 15.54], [5.653, 8.899, 6.074], [4.717, 10.113, 6.64], [10.487, 3.394, 6.581], [1.799, 9.158, 16.855], [3.581, 7.295, 12.105], [3.833, 6.69, 10.606], [4.521, 5.965, 22.721], [1.081, 5.928, 18.993], [5.932, 1.919, 14.77], [5.96, 9.468, 21.194], [1.892, 4.067, 18.544], [6.157, 4.062, 17.101], [9.846, 8.049, 12.359], [7.527, 0.571, 18.574], [8.028, 7.668, 18.623], [1.089, 9.532, 19.155], [8.726, 5.633, 18.03], [8.575, 9.49, 19.083], [2.08, 5.967, 22.67], [0.71, 2.467, 21.189], [9.772, 9.467, 22.721], [4.845, 0.718, 20.903], [3.837, 7.901, 18.14], [5.041, 9.45, 17.305], [3.098, 2.397, 18.772], [10.094, 7.717, 20.906], [10.137, 5.94, 16.577], [4.846, 7.716, 20.908], [4.342, 2.477, 15.636], [10.096, 4.218, 20.905], [8.334, 9.299, 12.109], [2.08, 2.467, 22.662], [5.959, 9.776, 19.034], [8.626, 4.216, 22.298], [5.963, 2.467, 21.199], [5.641, 7.958, 13.976], [9.772, 5.966, 22.721], [1.841, 7.784, 18.483], [6.328, 5.924, 19.061], [4.846, 4.216, 20.907], [2.121, 0.715, 20.707], [7.004, 8.02, 12.591], [0.711, 5.968, 21.195], [2.08, 9.471, 22.668], [3.374, 4.214, 22.295], [7.331, 2.47, 22.677], [7.374, 4.212, 20.714], [8.576, 10.151, 16.655], [4.698, 2.52, 17.609], [7.403, 4.175, 18.613], [7.373, 0.722, 20.714], [0.714, 2.432, 19.069], [7.372, 7.717, 20.713], [4.521, 9.466, 22.718], [3.374, 0.715, 22.292], [8.557, 2.434, 17.998], [5.96, 5.966, 21.197], [8.947, 9.748, 14.203], [3.375, 7.715, 22.296], [7.33, 9.47, 22.668], [0.538, 1.107, 16.71], [2.124, 4.218, 20.708], [1.788, 6.742, 16.414], [8.625, 7.716, 22.297], [9.774, 2.465, 22.718], [10.094, 0.716, 20.903], [10.032, 7.774, 17.612], [3.618, 4.561, 17.667], [4.521, 2.464, 22.721], [6.193, 2.428, 19.119], [3.662, 0.376, 17.555], [1.82, 0.764, 18.371], [7.331, 5.968, 22.67], [6.922, 2.352, 11.228], [6.484, 6.267, 14.939], [2.123, 7.716, 20.712], [0.71, 9.467, 21.193], [8.626, 0.716, 22.297], [10.255, 8.938, 15.785], [7.652, 5.429, 12.701], [1.407, 8.653, 14.531], [9.544, 1.666, 11.8], [9.629, 7.203, 15.183], [2.0, 7.517, 12.281], [8.743, 4.626, 15.27], [5.134, 6.098, 17.171], [0.496, 4.032, 16.842], [9.716, 2.48, 16.43], [4.824, 4.162, 12.388]]}, "structure_after_r2SCAN": {"cell_angstrom": [10.5, 10.5, 28.0], "elements": "Si O O O O O O O O O Si O Si O O Si Si Si O O O O Si O O O O O Si O O Si O O O Si Si O O O O O O O O Si O Si O O Si Si Si O Si Si Si Si O O Si O O Si O O O Si O O Si O O O Hf Hf Hf O O Hf Hf O O O O Hf O O O Hf O O Hf O O O Hf O O Hf Hf Hf O Hf O O O O Hf O Hf O O O Hf Hf O O O O Hf O Hf O Hf O O O O Hf O O O O O O O Hf O O O O Hf Hf Zr O O O O O O Dy O Zr Dy", "tags": "10111111100010110000100100100100111111000100100010111111100011001100011121121111111122221112121212122121122122222111212221212212122211211121122211111111111", "positions_angstrom": [[7.57, 5.391, 11.071], [1.604, 3.578, 8.689], [8.25, 9.855, 10.067], [1.416, 2.297, 11.203], [7.607, 1.664, 14.944], [6.936, 0.296, 12.615], [5.95, 8.02, 17.01], [5.915, 5.1, 10.657], [5.133, 0.298, 10.695], [5.848, 6.997, 9.052], [1.526, 3.075, 7.156], [8.261, 9.441, 5.424], [8.427, 2.54, 10.806], [1.726, 1.472, 7.09], [5.907, 9.885, 14.755], [0.611, 8.515, 11.957], [8.939, 3.014, 6.071], [4.393, 4.19, 7.098], [9.164, 0.213, 7.548], [5.529, 4.785, 6.039], [3.281, 1.678, 9.43], [5.599, 0.946, 6.253], [9.341, 0.075, 5.93], [0.675, 10.21, 12.175], [7.541, 5.536, 7.609], [2.897, 3.779, 6.492], [6.107, 3.848, 14.037], [0.413, 10.182, 5.668], [8.28, 0.438, 8.868], [4.078, 6.226, 13.045], [4.138, 5.215, 8.33], [7.196, 8.347, 6.057], [4.081, 8.648, 12.478], [4.859, 1.904, 12.788], [0.457, 0.463, 9.746], [0.384, 1.045, 11.27], [1.303, 9.591, 9.49], [5.527, 1.041, 16.681], [1.435, 9.415, 7.908], [3.192, 10.084, 6.02], [8.231, 4.339, 5.367], [8.826, 1.908, 9.4], [5.116, 2.912, 7.793], [6.744, 0.899, 8.583], [8.081, 6.563, 10.03], [7.1, 5.345, 6.049], [7.702, 2.66, 7.094], [7.386, 6.855, 8.553], [2.787, 9.731, 10.15], [7.171, 6.848, 5.369], [2.37, 2.903, 9.999], [4.806, 5.938, 9.614], [1.87, 8.122, 15.4], [8.562, 4.148, 10.766], [3.943, 0.223, 9.627], [7.449, 10.504, 14.913], [5.915, 1.165, 11.772], [1.708, 10.411, 6.652], [7.702, 8.119, 7.586], [9.097, 1.572, 5.279], [7.113, 5.134, 14.272], [3.313, 3.955, 10.745], [4.488, 10.1, 8.249], [6.295, 1.896, 7.391], [0.602, 8.406, 10.278], [3.531, 8.147, 15.325], [5.653, 8.899, 6.074], [4.717, 10.113, 6.64], [10.487, 3.394, 6.581], [1.261, 9.18, 16.554], [3.366, 7.29, 11.992], [3.726, 6.711, 10.51], [3.816, 6.032, 22.426], [0.424, 5.981, 18.678], [5.492, 2.057, 14.737], [5.255, 9.535, 20.899], [1.305, 4.13, 18.284], [5.574, 4.094, 16.779], [9.63, 8.022, 12.281], [6.895, 0.635, 18.289], [7.385, 7.744, 18.358], [0.458, 9.607, 18.858], [8.102, 5.728, 17.847], [7.91, 9.553, 18.852], [1.374, 6.034, 22.374], [0.004, 2.534, 20.894], [9.067, 9.534, 22.425], [4.14, 0.785, 20.608], [3.219, 7.974, 17.921], [4.355, 9.474, 17.083], [2.469, 2.459, 18.562], [9.389, 7.784, 20.611], [9.615, 5.986, 16.458], [4.141, 7.783, 20.612], [3.78, 2.618, 15.345], [9.39, 4.285, 20.61], [8.106, 9.209, 11.993], [1.374, 2.534, 22.367], [5.291, 9.861, 18.766], [7.92, 4.282, 22.003], [5.258, 2.534, 20.904], [5.347, 8.024, 13.852], [9.067, 6.033, 22.425], [1.216, 7.85, 18.227], [5.638, 5.964, 18.755], [4.14, 4.282, 20.611], [1.416, 0.781, 20.412], [6.708, 7.989, 12.475], [0.006, 6.034, 20.899], [1.374, 9.537, 22.372], [2.668, 4.281, 22.0], [6.625, 2.536, 22.381], [6.668, 4.279, 20.418], [7.996, 10.152, 16.417], [4.035, 2.592, 17.347], [6.767, 4.236, 18.327], [6.668, 0.789, 20.419], [0.052, 2.495, 18.744], [6.667, 7.783, 20.418], [3.815, 9.533, 22.423], [2.668, 0.782, 21.997], [7.923, 2.492, 17.782], [5.254, 6.032, 20.901], [8.624, 9.789, 14.04], [2.669, 7.782, 22.001], [6.625, 9.537, 22.372], [-0.03, 1.093, 16.445], [1.418, 4.285, 20.413], [1.268, 6.772, 16.188], [7.92, 7.783, 22.002], [9.068, 2.532, 22.423], [9.389, 0.783, 20.607], [9.492, 7.858, 17.451], [3.04, 4.594, 17.421], [3.816, 2.531, 22.426], [5.513, 2.518, 18.833], [3.05, 0.498, 17.263], [1.212, 0.835, 18.119], [6.625, 6.035, 22.374], [6.828, 2.378, 11.161], [6.14, 6.325, 14.843], [1.418, 7.783, 20.417], [0.005, 9.534, 20.898], [7.921, 0.783, 22.002], [9.744, 8.992, 15.651], [7.523, 5.474, 12.694], [0.889, 8.625, 14.237], [9.463, 1.718, 11.798], [9.107, 7.241, 15.052], [1.791, 7.414, 12.216], [8.33, 4.632, 15.251], [4.525, 6.14, 16.849], [0.016, 4.096, 16.61], [9.208, 2.548, 16.279], [4.635, 4.223, 12.326]]}, "notes_on_the_results": {"known_limit": "Where our DFT code holds a lanthanide's 4f shell in the core, it uses pslibrary's PAW files with an added f projector. That projector was set by agreement with VASP, so a repeat in VASP isn't wholly independent. "}, "run_times": ["melt and quench of 2 cells with the learned potential PET-MAD, 64 runs (155 atoms): 1,913 to 5,503 s each on 4 vCPUs (AMD EPYC, Intel Xeon).", "r²SCAN relaxation in our DFT code, 128 runs (155 atoms): 96 to 713 s each on 16 vCPUs (AMD EPYC, Intel Xeon).", "HSE06 single point in our DFT code, 4 runs (155 atoms): 552 to 812 s each on 16 vCPUs (AMD EPYC)."]}